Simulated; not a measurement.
{"molecule": "SnMe3(CH2SiMe3)", "what": "The cross section and rate for the ionisation of trimethyl(trimethylsilylmethyl)tin by electrons, with its polarisability, in the gas", "formula": "C7H20SiSn", "ligands": {"Me": "methyl", "CH2SiMe3": "trimethylsilylmethyl"}, "about": "Each species is calculated as one molecule in vacuum, in its lowest form found. Molecules are chosen to fill series, and some have never been made.", "series": ["The ions of SnMe3X, in the gas"], "method": {"structure": "The lowest form found of the neutral, a singlet, from starts that the learned potential OrbMol-v2 proposed. It was relaxed in ωB97X-D3(BJ), in PySCF.", "cross_section": "The binary-encounter-Bethe (BEB) model of Kim and Rudd (Phys. Rev. A 50, 3954), a formula with no fitted constant, on the binding and kinetic energies of Hartree–Fock orbitals from PySCF 2.15.1. Those are in def2-TZVP. The level with the largest share (95%) of the orbital that ωB97X-D3(BJ)'s ion lacks is moved to ωB97M-V's vertical ionisation energy, as is any that lies above that, and the others keep Hartree–Fock's energies, which are often too deep. The rates depend strongly on those levels, so they're rougher than the peak. It's the total over all the ions that a collision gives, but leaves out excitation followed by autoionisation. Orbitals of like energies are listed together. Atoms beyond Ne have that basis uncontracted, and SBKJC core potentials, after Huo and Kim (Chem. Phys. Lett. 319, 576). Ionisation from those cores is left out.", "on_G₀W₀'s_levels": "The same sum, on ωB97X-D3(BJ)'s orbitals in that basis, with their binding energies from PySCF's G₀W₀ (density-fitted, by analytic continuation), and with no level moved. Each estimates a band of the photoelectron spectrum, without spin–orbit coupling, though beyond about 20 eV a real band often breaks up into satellites. Levels that DFT puts deeper than 40 eV only keep DFT's energies, and are marked so. A level's make-up is Löwdin's, in the free atoms' orbitals.", "dipole_and_polarisability": "ωB97M-V without its VV10 term, in PySCF, with all electrons in x2c-TZVPPall and diffuse functions. The polarisability is the electronic part alone, from the dipole in small static fields."}, "checks_against_measurements": ["On 13 measured peak cross sections of main-group molecules (etchants, CO2 and halides of Si, Ga, Ge and Sn), BEB on Hartree–Fock's levels is off by a mean of 1.54 Å² (20.6%), and it misses the limits that were set beforehand (20% in values, 50% in their differences, and 85% of those with the right sign). Its mean signed error is -9.8%, and its largest is 3.71 Å². Its differences between related molecules are 38% off, and 10 of the 11 that are clearly not zero have the right sign. On those 13, BEB on G₀W₀'s levels is off by 22.7%, and misses the limits too. On 7 more (alcohols, oxides of nitrogen and C2H2), which are too few to judge, the two are off by 12.5% and 20.6%, or 16.1% and 19.5% with a rough value for SiMe4.", "The rates, and the cross sections away from the peak, aren't checked.", "On 240 measured photoelectron bands up to 20 eV, of 50 small closed-shell molecules with no metal (matched in order), G₀W₀ is off by a mean of 0.24 eV (1.6%) and at most 1.0 eV, which passes the limit of 3% that was set beforehand. On 58 measured first bands of closed shells, many with heavy atoms, G₀W₀ is off by a mean of 0.15 eV (1.3%) and at most 0.5 eV, which passes the limit of 3% that was set beforehand. Radicals' aren't checked.", "On 16 measured polarisabilities (of hydrides, halides, three metallocenes and OsO4), ωB97M-V is off by a mean of 0.31 Å³ (3.6%), which passes the limit of 6% that was set beforehand, as do its trends. It had no case like this one, so this counts as unchecked."], "vertical_ionisation_energy_eV": {"ωB97M-V": 9.09, "PBE0-D3(BJ)": 8.78, "r²SCAN-D4": 8.56, "B2GP-PLYP-D3(BJ)": 9.02}, "Hartree–Fock_orbitals_[binding_eV,kinetic_eV,electrons]": [[10.1, 27.4, 2, "moved to the ionisation energy"], [10.5, 26.1, 4], [11.5, 28.6, 4], [12.3, 26.7, 2], [14.3, 26.4, 8], [14.6, 25.5, 6], [15.0, 24.2, 6], [15.4, 22.8, 6], [16.1, 18.3, 2], [16.9, 20.2, 2], [24.6, 32.7, 6], [24.9, 32.7, 4], [25.5, 29.5, 2], [26.4, 26.8, 2], [304.7, 435.9, 14]], "BEB_cross_section_Å²": {"10 eV": 0.165, "12 eV": 1.01, "15 eV": 3.34, "20 eV": 10.0, "30 eV": 19.1, "50 eV": 26.2, "70 eV": 27.4, "100 eV": 26.2, "200 eV": 20.3, "500 eV": 11.6, "1000 eV": 6.98}, "its_peak": {"eV": 70, "Å²": 27.4}, "BEB_rate_coefficient_for_Maxwellian_electrons_m³_per_s": {"kT = 2 eV": {"value": 6.1e-16, "with_the_methods'_highest_and_lowest_ionisation_energies": [6.1e-16, 7.1e-16]}, "kT = 3 eV": {"value": 5.2e-15, "with_the_methods'_highest_and_lowest_ionisation_energies": [5.2e-15, 5.6e-15]}, "kT = 5 eV": {"value": 3.5e-14, "with_the_methods'_highest_and_lowest_ionisation_energies": [3.5e-14, 3.7e-14]}, "kT = 10 eV": {"value": 1.9e-13, "with_the_methods'_highest_and_lowest_ionisation_energies": [1.9e-13, 1.9e-13]}}, "on_G₀W₀'s_levels": {"G₀W₀_levels_[binding_eV,kinetic_eV,electrons,make-up]": [[9.5, 28.6, 2, "75% C 2p"], [10.0, 27.1, 4, "72% C 2p"], [10.7, 29.1, 4, "69% C 2p"], [11.4, 27.1, 2, "66% C 2p"], [13.5, 27.1, 8, "58% C 2p, 39% H 1s"], [13.7, 26.1, 6, "59% C 2p, 38% H 1s"], [14.1, 24.5, 6, "59% C 2p, 36% H 1s"], [14.4, 23.0, 6, "59% C 2p, 32% H 1s"], [14.9, 19.1, 2, "57% C 2p, 23% Sn 5s"], [15.4, 20.1, 2, "60% C 2p"], [21.2, 33.4, 2, "52% C 2s, 32% H 1s"], [21.8, 33.6, 8, "52% C 2s, 38% H 1s"], [22.3, 29.5, 2, "50% C 2s, 35% H 1s"], [22.9, 26.6, 2, "48% C 2s, 30% H 1s"], [278.8, 435.5, 14, "99% C 1s", "DFT's"]], "BEB_cross_section_Å²": {"10 eV": 0.0978, "12 eV": 1.4, "15 eV": 4.68, "20 eV": 12.3, "30 eV": 22.4, "50 eV": 29.7, "70 eV": 30.6, "100 eV": 29.1, "200 eV": 22.3, "500 eV": 12.7, "1000 eV": 7.58}, "its_peak": {"eV": 66, "Å²": 30.6}, "BEB_rate_coefficient_for_Maxwellian_electrons_m³_per_s": {"kT = 2 eV": 7.9e-16, "kT = 3 eV": 6.6e-15, "kT = 5 eV": 4.3e-14, "kT = 10 eV": 2.2e-13}, "agreement": "Its first level, at 9.46 eV, is 4% above ωB97M-V's vertical ionisation energy without its spin–orbit shift. Its peak is 12% above that on Hartree–Fock's levels, and its rate at kT = 3 eV is 27% above theirs."}, "in_ωB97M-V": {"dipole_moment_D": 0.15, "mean_polarisability_Å³": 22.8}, "atoms_in_ωB97X-D3(BJ)_Å": "Sn 0.000 0.000 0.000; C 1.256 -0.165 1.721; H 1.318 -1.218 2.033; H 2.275 0.193 1.512; H 0.850 0.418 2.562; C 0.846 -1.134 -1.600; H 1.864 -0.789 -1.830; H 0.234 -1.032 -2.509; H 0.892 -2.201 -1.334; C -1.913 -0.814 0.494; H -2.369 -0.253 1.324; H -2.592 -0.761 -0.371; H -1.823 -1.868 0.798; C 2.739 2.133 -1.263; Si 1.277 3.072 -0.551; C 1.043 4.650 -1.540; C 1.639 3.526 1.232; C -0.259 2.021 -0.638; H 2.535 1.803 -2.295; H 3.638 2.769 -1.286; H 2.980 1.239 -0.666; H 0.849 4.427 -2.602; H 1.938 5.292 -1.489; H 0.188 5.232 -1.159; H 2.532 4.167 1.297; H 1.818 2.635 1.852; H 0.795 4.082 1.673; H -1.062 2.479 -0.038; H -0.620 1.974 -1.679", "run_times": ["ωB97X-D3(BJ) relaxations of a neutral species, with its vibrations, and its single points in four functionals and with spin–orbit coupling, and its ions at that structure, its Hartree–Fock orbitals and its dipole in small fields, in PySCF (29 atoms): 1,177 s on 16 vCPUs (AMD EPYC).", "ωB97X-D3(BJ) single points of a neutral and its cation, with the neutral's Hartree–Fock orbitals and G0W0 levels, in PySCF (29 atoms): 264 s on 16 vCPUs (AMD EPYC)."]}